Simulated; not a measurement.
{"formula": "HgCdSeS", "space_group": "R3m", "property": "point defect", "of": {"defect": "S on Se's site"}, "method": {"name": "r²SCAN+rVV10 supercell at one k-point, searched from several starting structures in PBEsol, corrected for its size, and set against HSE06's band edges", "program": "VASP 6.6.1, with our DFT code for the band edges and the permittivity, and pydefect 0.10.1 for the correction"}, "notes": ["An electron that might trap itself beside it wasn't sought. Only the nearest neighbours are listed, so longer bonds may be left out.", "The remaining notes are on the crystal's structure and ground state.", "The ground state's two gaps alone don't show whether spin–orbit coupling has inverted the bands."], "caution": "Some of these results are doubtful; see the notes after them.", "structure": {"cell": {"a": 4.239, "c": 20.782}, "sites": [["Hg", "3a", 0, 0, 0], ["Cd", "3a", 0, 0, 0.4917], ["Se", "3a", 0, 0, 0.6192], ["S", "3a", 0, 0, 0.1227]], "relaxed_in": "r²SCAN+rVV10", "starting_structure": "a calculated one from the Alexandria database"}, "values": {"stable_charges": null, "transition_levels": null, "formation_energy_with_fermi_level_at_valence_band_top_eV": null, "formation_energy_with_fermi_level_in_mid_gap_eV": null}, "ground_state": {"method": "r²SCAN+rVV10", "program": "our DFT code", "energy_above_hull_meV_per_atom": 37, "magnetic_order": "none"}, "notes_on_the_results": {"notes": ["Charges from +2 to −2 were calculated, in a supercell of 48 atoms whose images lie 11.2 Å apart. There, at one mean-value k-point, away from Γ, VASP relaxed 15 defect structures with PBEsol, and then, with r²SCAN+rVV10, the best at each charge that the defect held. A relaxation stops, often at its first step in the second functional, once it is predicted to gain under 4 meV more in the first or 8 meV in the second, and that gain is counted. One that runs out of steps may have up to 50 meV left. The size correction (after Kumagai and Oba) uses a static permittivity of 13.1 to 15.6 by axis, from our DFT code's perturbation theory with r²SCAN. That functional gives this crystal a direct gap of only 0.21 eV, so the permittivity is a rough one, from a coarse k-mesh that avoids the points of high symmetry.", "The band edges are HSE06's, by our DFT code, 0.7 eV apart. Aligned by the mean electrostatic potential, HSE06's valence-band top lies 0.26 eV below r²SCAN+rVV10's, and its conduction-band bottom 0.28 eV above r²SCAN+rVV10's, whose gap is 0.16 eV with the supercell's settings. These values leave out spin–orbit coupling, which narrows the ground state's gap by 0.08 eV. Unless it is said below, a deep level stays put while those edges move, so its depth changes by that edge's shift.", "The defect's levels aren't settled, since at a charge of +2 the whole cell rearranged. Started from the same rearrangement, the perfect supercell gains nothing that matters in PBEsol, so the rearrangement is the defect's own, and reaches too far for this cell.", "The study goes on without counting those runs of the defect, so none of the numbers below is settled. That leaves no calculated state at a charge of +2, though one there may be stable. It may lie far lower, so any formation energy below may be far too high, and any charge beyond those that were calculated is a guess. The states that are counted give no level in the gap.", "At a charge of 0, it has 3 Hg at 2.55 Å and 1 Cd at 2.56 Å, where Se had 3 Hg at 2.64 Å and 1 Cd at 2.65 Å.", "Formation energy, not settled: −0.01 eV with the Fermi level in mid-gap (−0.01 eV at the valence-band top and −0.01 eV at the conduction-band bottom), under the conditions of growth that favour the defect most, with chemical potentials, counted from the elements at 0 K, of 0.00 eV for S and −0.02 eV for Se, in equilibrium with solid HgSe from the Materials Project and solid HgS from the Materials Project. Under the conditions that favour it least, it costs 0.14 eV more. Where the energy is below zero, the defect would form until it had moved the Fermi level. These energies put the crystal 37 meV per atom above its competing phases of other formulas, so it is taken as level with them, which narrows the chemical potentials' range or fixes them.", "At a charge of +2 at least one starting structure didn't settle, or rearranged the whole cell, and is left out.", "These further numbers aren't settled. A state at a charge of +2 isn't counted, since the whole cell rearranged. If it is counted, then by r²SCAN+rVV10's own states, at +2 and 0, the uncounted state at a charge of +2 misses being stable by 1.53 eV.", "The remaining notes are on the crystal's structure and ground state.", "In r²SCAN+rVV10, a gap as narrow as this crystal's is often half the real one, or less."], "on_the_method": {"known_error": "This sort of defect wasn't checked systematically, but donors' levels deeper than 0.1 eV were 0.4 eV from measured ones on average, and anion vacancies' 0.6 eV; formation energies were 0.5 eV off for Schottky and Frenkel pairs, nearly all in halides, and a like calculation of neutral oxygen vacancies was 0.8 eV off."}}, "run_times": {"this_property": ["Our DFT code, r²SCAN single point, 2 runs (4 atoms): 6 s (108 k-points) and 12 s (392 k-points) on 4 vCPUs (AMD EPYC).", "Our DFT code, r²SCAN single point with band energies, 4 runs (4 atoms, 242 k-points): from 7 s (bands at 12 k-points) to 20 s (bands at 150 k-points) on 4 vCPUs (AMD EPYC), summing to 45 s.", "Our DFT code, HSE06 single point with band energies, 2 runs (4 atoms, 196 k-points): 29 s (bands at 1 k-point) and 58 s (bands at 3 k-points) on 16 vCPUs (AMD EPYC).", "Our DFT code, r²SCAN single point with band energies (4 atoms, 196 k-points, bands at 4 k-points): 8 s on 4 vCPUs (Intel Xeon Platinum 8488C).", "Our DFT code, r²SCAN DFPT permittivity and Born charges with their ground state (4 atoms, 108 k-points): 4.6 min on 4 vCPUs (Intel Xeon Platinum 8259CL).", "Our DFT code, r²SCAN DFPT Γ-point phonons with their ground state (4 atoms, 108 k-points): 3.9 min on 4 vCPUs (Intel Xeon 6975P-C).", "pydefect, finite-size charge corrections, 13 runs: 2 to 3 s each on 4 vCPUs (AMD EPYC), summing to 36 s.", "Its runs, timed or not, include those on the perfect crystal, and any on an element, but not those behind its hull of competing phases."]}}